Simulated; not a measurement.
{"formula": "Rb2Cd2PoO6", "space_group": "C2/m", "property": "relaxed structure and formation energy", "method": {"name": "r²SCAN", "program": "our DFT code", "known_error": "On oxides and halides in our tests, it missed measured formation enthalpies by 0.07 eV per atom and volumes by 1% on average."}, "notes": ["A learned potential took the relaxation's first steps, and DFT finished it. No distortion of lower symmetry was looked for, except any that an order of spins or orbitals brings, so the crystal may be unstable against one.", "The values with spin–orbit coupling rest on a further run, with no atom moved. All the others leave it out. In our tests on six compounds, our DFT code and VASP differed by 0.01 eV per atom on average in the coupling's effect on the formation energy.", "The hull is built from a list of measured and predicted phases of these elements, in the same method. Most of those were relaxed by a learned potential and then loosely by DFT, which in a few left the potential's cell as it was.", "Without spin–orbit coupling, which lowers free atoms of Tl, Pb, Bi and Po, the cohesive energy is too high.", "The density takes Po's mass number as 209.", "A label such as O1 counts that element's sites, in the structure's order.", "Our list of phases has no other structure of this formula, so none was compared.", "Nearly all the compounds of Po from which the hull is built are copies of like elements' compounds, so a missing competing phase is likelier than usual.", "Polonium has no stable isotope, so this crystal is radioactive.", "The gap of an oxide of Zn, Cd, In or tetravalent Sn in r²SCAN is often half the real one."], "structure": {"cell": {"a": 5.892, "b": 9.971, "c": 6.909, "beta": 108.87}, "sites": [["Rb", "4g", 0, 0.1767, 0], ["Cd", "4h", 0, 0.3356, 0.5], ["Po", "2c", 0, 0, 0.5], ["O", "4i", 0.2304, 0, 0.3282], ["O", "8j", 0.2108, 0.1507, 0.675]], "relaxed_in": "r²SCAN", "before_relaxation": {"source": "a guess, made by putting other elements into another crystal's structure, with its cell estimated from like compounds, by learned potentials and a fit to DFT's volumes", "space_group": "C2/m", "cell": {"a": 5.904, "b": 9.959, "c": 6.915, "beta": 108.74}, "sites": [["Rb", "4g", 0, 0.1773, 0], ["Cd", "4h", 0, 0.3362, 0.5], ["Po", "2c", 0, 0, 0.5], ["O", "4i", 0.2317, 0, 0.3285], ["O", "8j", 0.2101, 0.1521, 0.6733]]}}, "values": {"formation_energy_eV_per_atom": -1.281, "energy_above_hull_meV_per_atom": 0, "cohesive_energy_eV_per_atom": 3.36, "band_gap_eV": 1.46, "gap_is_direct": false, "least_direct_gap_eV": 1.47, "density_g_per_cm3": 6.06, "volume_Å3_per_atom": 17.45, "magnetic_order": "none", "formation_energy_with_spin_orbit_eV_per_atom": -1.215, "band_gap_with_spin_orbit_eV": 1.49, "least_direct_gap_with_spin_orbit_eV": 1.49, "dimensions_of_bonding": 3, "is_polar": false, "nearest_neighbours_Å": {"Po–O": 2.07, "Cd–O": 2.32, "Rb–O": 2.85}, "neighbours": {"Rb": "6 O (2 at 2.85, 2 at 2.90 and 2 at 2.91 Å)", "Cd": "6 O (2 at 2.32, 2 at 2.33 and 2 at 2.39 Å) [CdO₆ octahedron, angles 75 to 101°]", "Po": "6 O at 2.07 Å [PoO₆ octahedron, angles 87 to 93°]", "O1": "1 Po at 2.07 Å, 2 Cd at 2.32 Å and 2 Rb at 2.85 Å", "O2": "1 Po at 2.07 Å, 2 Cd at 2.33 and 2.39 Å and 2 Rb at 2.90 and 2.91 Å"}, "shortest_distances_of_other_pairs_Å": {"Cd–Cd": 3.28, "Rb–Rb": 3.29, "Cd–Po": 3.35, "Rb–Cd": 3.75, "Rb–Po": 3.88}, "lowest_mixture_of_other_formulas": [{"formula": "Rb2PoO3", "space_group": "P2_1/c", "share_of_atoms": 0.409, "formation_energy_eV_per_atom": -1.451, "structure_is_by_analogy": true}, {"formula": "CdO", "space_group": "Fm-3m", "share_of_atoms": 0.227, "formation_energy_eV_per_atom": -1.257, "structure_is_from": "the Materials Project"}, {"formula": "Cd3PoO6", "space_group": "R-3", "share_of_atoms": 0.227, "formation_energy_eV_per_atom": -1.109, "structure_is_by_analogy": true}, {"formula": "RbO2", "space_group": "Immm", "share_of_atoms": 0.136, "formation_energy_eV_per_atom": -0.936, "structure_is_by_analogy": true}], "energy_above_that_mixture_meV_per_atom": -21}, "notes_on_the_results": {"notes": ["Through its 6 O, Cd shares edges with 3 Cd and 3 Po. Through its 6 O, Po shares edges with 6 Cd. That count leaves out Rb.", "The formation energy is relative to bcc Rb, hcp Cd, simple cubic Po and O₂ molecules.", "The relaxed crystal is itself among the listed phases, one built by analogy with a form of Rb₂Cd₂TeO₆.", "No moments survive from a start with parallel spins.", "The band gap is indirect, from a point near k = (0.22, 1, −0.23) to Γ. The least direct gap lies at Γ. Here k is in the reciprocal axes of the conventional cell."]}, "run_times": {"relaxation_and_ground_state": ["The learned potential PET-MAD, first guess at the structure, which DFT may not use (11 atoms): 17 s on 4 vCPUs (Intel Xeon).", "Our DFT code, r²SCAN single point, 3 runs (11 atoms): from 12 s (32 k-points) to 41 s (48 k-points, spin-polarised) on 4 vCPUs (Intel Xeon), summing to 81 s.", "Our DFT code, r²SCAN relaxation (11 atoms, 48 k-points, 9 steps): 66 s on 4 vCPUs (Intel Xeon).", "Our DFT code, r²SCAN single point with band energies (11 atoms, 48 k-points, bands at 119 k-points): 8 s on 16 vCPUs (Intel Xeon).", "Our DFT code, r²SCAN single point with band energies, 2 runs (11 atoms, 48 k-points): 17 s (bands at 32 k-points) and 19 s (bands at 10 k-points) on 4 vCPUs (Intel Xeon).", "Our DFT code, r²SCAN+SOC single point with band energies (11 atoms, 32 k-points, bands at 12 k-points): 40 s on 16 vCPUs (Intel Xeon).", "Together these used 26 vCPU-minutes."]}}